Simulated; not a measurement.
{"formula": "TlCu2MoCl8", "space_group": "P-1", "property": "band gap", "method": {"name": "HSE06, without phonons or spin–orbit coupling", "program": "dft", "known_error": "In our tests on 44 magnetic insulators of 3d metals, HSE06 missed the measured gap, mostly an edge of absorption, by 0.7 eV on average, and was usually too wide."}, "notes": ["Whether the gap is direct is judged in the zone of the magnetic cell, which is twice as large as the crystal's primitive cell and folds its bands.", "Spin–orbit coupling, which is left out, may narrow or close this gap.", "In our tests on 202 insulators with thallium, it took 0.15 eV off the gap in the median, and up to 1.0.", "An atomic sphere holds only a third to three quarters of a 4d or 5d ion's spin.", "The remaining notes are on the crystal's structure and ground state.", "r²SCAN binds monovalent Cu in halides too weakly against divalent Cu and the metal, by 0.3 to 0.5 eV for each Cu atom in our tests against measurement. So it makes the real CuCl, CuBr and CuI unstable, and halides with less Cu too stable.", "r²SCAN+U+rVV10 can choose the wrong magnetic order, or give one to a crystal that really has none."], "caution": "The crystal's structure or ground state is in some doubt; see the notes after the results.", "values": {"band_gap_eV": 0.82, "gap_type": "indirect", "least_direct_gap_eV": 0.87, "band_gap_with_spin_orbit_eV": null, "sizes_of_the_largest_moments_within_atomic_spheres_μB": {"Mo": 1.36, "Cu": 0.34}}, "structure": {"cell": {"a": 5.988, "b": 6.436, "c": 8.193, "alpha": 73.38, "beta": 79.71, "gamma": 84.42}, "sites": [["Tl", "1a", 0, 0, 0], ["Cu", "2i", 0.4636, 0.5316, 0.8166], ["Mo", "1g", 0, 0.5, 0.5], ["Cl", "2i", 0.08, 0.52, 0.7794], ["Cl", "2i", 0.1613, 0.8373, 0.3664], ["Cl", "2i", 0.3608, 0.3097, 0.4528], ["Cl", "2i", 0.5142, 0.7672, 0.9658]], "relaxed_in": "r²SCAN+U+rVV10 (U = 2.7 eV on Mo)", "starting_structure": "a calculated one from the Alexandria database"}, "ground_state": {"method": "r²SCAN+U+rVV10", "program": "dft", "energy_above_hull_meV_per_atom": 86, "band_gap_eV": 0.34, "band_gap_with_spin_orbit_eV": 0.34, "magnetic_order": "antiferromagnetic"}, "notes_on_the_results": {"notes": ["HSE06 with spin–orbit coupling isn't set up here for magnets. The change that the coupling makes in r²SCAN+U+rVV10 would leave a gap of 0.82 eV, but what it does to this partly filled shell there needn't hold in HSE06.", "The remaining notes are on the crystal's structure and ground state.", "The gap in r²SCAN+U+rVV10 may be too narrow, but a U on Mo or W can also open a gap in a crystal that is really a metal."]}, "run_times": {"this_property": ["HSE06 single point with band energies, 2 runs (24 atoms, 18 k-points, bands at 8 k-points, spin-polarised): 96 s to 1.8 min each on 32 vCPUs (Intel Xeon).", "PBEsol+U single point, 5 runs (24 atoms, 6 k-points, spin-polarised): 24 to 57 s each on 4 vCPUs (Intel Xeon), summing to 2.7 min.", "PBEsol+U search for the lowest filling of the orbitals (24 atoms, 6 k-points, spin-polarised, light settings): 2.3 min on 4 vCPUs (Intel Xeon).", "Together these used 2.1 vCPU-hours."]}}